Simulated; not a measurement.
{"formula": "Zr2Ni3Ga", "space_group": "P6_3/mmc", "property": "plasma frequency and Fermi velocity", "method": {"name": "r²SCAN", "program": "The DFT code and BoltzTraP2 26.3.1", "known_error": "In our tests on 28 metals, its plasma frequencies missed the measured ones by 13% in the median and were mostly too high, most of all in the magnets Fe and FeSn, at 1.7 and 2.6 times the measured."}, "notes": ["BoltzTraP2 interpolated the bands from 630 irreducible k-points. The sums over the Fermi surface are at 300 K, without spin–orbit coupling. The plasma frequency is Drude's, unscreened. All electrons are taken to have one mean free path λ, which isn't calculated. Correlations that make electrons heavier are left out."], "structure": {"cell": {"a": 5.027, "c": 7.895}, "sites": [["Zr", "4f", "1/3", "2/3", 0.0564], ["Ni", "6h", 0.8297, 0.6594, 0.25], ["Ga", "2a", 0, 0, 0]], "relaxed_in": "r²SCAN", "starting_structure": "a calculated one from the Alexandria database"}, "values": {"plasma_frequency_eV": 3.03, "rms_fermi_velocity_1e5_m_per_s": 2.69, "resistivity_times_mean_free_path_1e-16_ohm_m2": 15.5, "lowest_plasma_frequency_eV": 2.93, "highest_plasma_frequency_eV": 3.22, "resistivity_times_mean_free_path_along_best_axis_1e-16_ohm_m2": 15.3, "resistivity_times_mean_free_path_along_worst_axis_1e-16_ohm_m2": 15.9}, "ground_state": {"method": "r²SCAN", "program": "dft", "energy_above_hull_meV_per_atom": 54, "magnetic_order": "none"}, "notes_on_the_results": {"notes": ["The plasma frequency is 2.93 eV in the ab plane and 3.22 along c, with a root mean square of 3.03. On their own k-mesh, these sums have 0.70 states per eV and atom at the Fermi level.", "The resistivity times λ is 15.3 × 10⁻¹⁶ Ω m² in the ab plane and 15.9 along c, with a harmonic mean of 15.5."]}, "run_times": {"this_property": ["r²SCAN single point with band energies (12 atoms, 320 k-points, bands at 48 k-points): 18 s on 4 vCPUs (AMD EPYC).", "r²SCAN single point with band energies, 6 runs (12 atoms, 320 k-points): from 9 s (bands at 105 k-points) to 22 s (bands at 320 k-points) on 16 vCPUs (AMD EPYC), summing to 1.7 min.", "BoltzTraP2, band interpolation and Boltzmann transport, 4 runs (12 atoms, 9 bands): from 4 s (259 irreducible k-points) to 7 s (630 irreducible k-points) on 4 vCPUs (AMD EPYC), summing to 21 s.", "Together these used 30 vCPU-minutes."]}}